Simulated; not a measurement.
{"formula": "Ru2TiSn", "space_group": "Fm-3m", "property": "relaxed structure and ground state", "method": {"name": "PBEsol", "program": "dft", "in_general": "The crystal is relaxed with density functional theory in a plane-wave PAW code, using PBEsol, a GGA functional, with spin. DFT starts from a learned potential's guess (PET-MAD or PET-OMat) where that lies near the starting structure, and from the starting structure too where the guess goes far. A few collinear magnetic orders are tried wherever a moment survives, and the relaxation keeps the starting symmetry unless such an order lowers it. All this is at 0 K, for perfectly ordered crystals, without zero-point energy, spin–orbit coupling, a Hubbard U or long-range dispersion forces."}, "values": {"volume_Å3_per_atom": 15.05, "density_g_per_cm3": 10.17, "formation_energy_eV_per_atom": -0.581, "band_gap_eV": 0.0, "magnetic_order": "none"}, "structure": {"cell": {"a": 6.221}, "sites": [["Ru", "8c", 0.25, 0.25, 0.25], ["Ti", "4a", 0, 0, 0], ["Sn", "4b", 0.5, 0.5, 0.5]], "relaxed_in": "PBEsol", "starting_structure": "a calculated one from the Materials Cloud three-dimensional crystals database, as copied in the data set Massive Atomic Diversity", "before_relaxation": {"space_group": "Fm-3m", "cell": {"a": 6.216}, "sites": [["Ru", "8c", 0.25, 0.25, 0.25], ["Ti", "4a", 0, 0, 0], ["Sn", "4b", 0.5, 0.5, 0.5]]}}, "notes_on_the_results": {"notes": ["Relaxed Ru₂TiSn: space group Fm-3m, 4 atoms in the primitive cell, 15.05 Å³ per atom, 10.17 g/cm³", "Neighbours: Ru has 4 Ti at 2.69 Å, 4 Sn at 2.69 Å and 6 Ru at 3.11 Å. Ti has 8 Ru at 2.69 Å and 6 Sn at 3.11 Å. Sn has 8 Ru at 2.69 Å and 6 Ti at 3.11 Å.", "Formation energy: −0.581 eV per atom, from hcp Ru (space group P6_3/mmc), ω-Ti (space group P6/mmm; PBEsol puts this form 14 meV per atom lower than hcp Ti) and white Sn (space group I4_1/amd; PBEsol puts this form 26 meV per atom lower than grey Sn).", "Magnetism: no moments. No lower state came from starting with parallel spins.", "Band gap (PBEsol): none, as the valence and conduction bands overlap, by at least 0.12 eV. The density of states at the Fermi level, averaged over about 0.1 eV, is 0.04 per eV per atom."]}, "run_times": {"this_calculation": ["PBEsol single point, 4 runs (4 atoms): from 4 s (8×8×8 k-mesh, spin-polarised, light settings) to 5 s (5×5×5 k-mesh, spin-polarised) on 4 vCPUs (Intel Xeon), summing to 17 s.", "PBEsol relaxation, 2 runs (4 atoms): 6 s (9×9×9 k-mesh, 5 steps) and 8 s (15×15×15 k-mesh, 3 steps) on 4 vCPUs (Intel Xeon).", "PBEsol single point with band energies, 4 runs (4 atoms, 9×9×9 k-mesh): from 4 s (bands at 11 k-points) to 7 s (bands at 376 k-points) on 4 vCPUs (Intel Xeon), summing to 20 s.", "Together these used 3.4 vCPU-minutes."]}}